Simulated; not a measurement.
{"formula": "Ba3CrS5", "space_group": "P6_3/mcm", "property": "surface energy and work function", "of": {"face": "(1 1 -2 0)", "termination": "Ba, with S at 1.58 Å, 2 Ba at 1.76 Å and 2 S at 2.55 Å beneath it as cut"}, "method": {"name": "r²SCAN on a slab", "program": "dft"}, "notes": ["The cut isn't flat, but goes round some atoms.", "The cut breaks 16.4 Ba–S (3.26 Å) bonds per nm², besides 8.2 Ba–S (3.77 Å) contacts, for the two new faces together.", "The slab is bare and stoichiometric. A learned potential (PET-OMat) chose its cut and starting positions, from which r²SCAN relaxed it, with its middle held.", "The remaining notes are on the crystal's structure and ground state.", "Without a U, r²SCAN can turn an insulating sulfide or selenide with moments into a metal, as r²SCAN did GaV₄S₈ in our tests, though most such metals had no gap in HSE06 either.", "r²SCAN can give a metal moments that are too large, or that the real one lacks, and can choose the wrong order."], "caution": "Some of these results are doubtful; see the notes after them.", "structure": {"cell": {"a": 9.222, "c": 6.099}, "sites": [["Ba", "6g", 0.3813, 0, 0.25], ["Cr", "2b", 0, 0, 0], ["S", "4d", "1/3", "2/3", 0], ["S", "6g", 0.7899, 0, 0.25]], "relaxed_in": "r²SCAN", "starting_structure": "a measured one from the Crystallography Open Database", "slab": {"atoms": 54, "thickness_A": 13.8, "surface_cell": {"a": 6.1, "b": 15.97, "gamma": 90.0}}}, "values": {"surface_energy_J_per_m2": null, "work_function_eV": null}, "ground_state": {"method": "r²SCAN", "program": "dft", "energy_above_hull_meV_per_atom": 73, "magnetic_order": "ferrimagnetic"}, "notes_on_the_results": {"notes": ["More than 3.5 Å below the face, neighbouring atoms move 0.9 Å against each other as the slab relaxes, so it may no longer be a piece of this crystal. So its figures are unreliable, and none is given as a value.", "The remaining notes are on the crystal's structure and ground state.", "The crystal's relaxation began in space group P6_3cm with 18 atoms in the primitive cell, and ended within 0.03 Å of the higher symmetry of space group P6_3/mcm."], "on_the_method": {"known_error": "None applies, since it gives no value."}}, "run_times": {"this_property": ["The learned potential PET-OMat, first guess at the structure, which DFT may not use (18 atoms): 9 s on 4 vCPUs (AMD EPYC).", "The learned potential PET-OMat, screening and relaxations of candidate slabs, 4 runs (at most 96 atoms): from 82 s (1 face) to 6.2 min (12 faces) on 16 vCPUs (AMD EPYC), summing to 11 min.", "r²SCAN relaxation in a fixed cell, 4 runs (spin-polarised, cell with vacuum): from 80 s (36 atoms, 24 k-points, 4 steps) to 7.0 min (54 atoms, 18 k-points, 10 steps) on 16 vCPUs (AMD EPYC), summing to 18 min.", "r²SCAN single point, 7 runs (spin-polarised): from 2.4 min (36 atoms, 54 k-points, cell with vacuum) to 6.7 min (90 atoms, 20 k-points, cell with vacuum) on 16 vCPUs (AMD EPYC), summing to 27 min.", "r²SCAN single point with band energies (90 atoms, 20 k-points, bands at 12 k-points, spin-polarised, cell with vacuum): 9.8 min on 16 vCPUs (AMD EPYC).", "Together these used 18 vCPU-hours.", "These runs were for 4 cuts of its faces together."]}}